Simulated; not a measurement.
{"formula": "GdCoGa5", "space_group": "P4/mmm", "property": "Mössbauer parameters", "of": {"nucleus": "155Gd"}, "method": {"name": "r²SCAN", "program": "dft", "known_error": "In our tests its isomer shifts missed 17 measured ones by 0.02 mm/s on average, of a range of 0.7."}, "notes": ["The parameters are for atoms at rest. Velocities are for the γ ray of 86.5 keV. The coupling is eQVzz, for the ground level's tabulated quadrupole moment Q of +1270 mb (Stone, IAEA, INDC(NDS)-0833, 2021).", "The isomer shift is against a source in SmPd₃, from the density at the nucleus by a straight line that is fitted to the measured shifts of 17 sites. Thirteen of those sites are in closely related silicides, and none is in an oxide. In our tests on three metals, Vzz was 0.4 to 1.6 times the measured one.", "Spin–orbit coupling is left out, which can move the gradients at and beside Gd. In our tests it moved some heavy elements' by next to nothing, and Bi's in Bi₂Se₃ by over half.", "The gradients are those of the magnetic state, whose order, uneven filling of the orbitals or slight distortion can give a site a gradient or an asymmetry that the structure's symmetry forbids.", "The remaining notes are on the crystal's structure and ground state.", "r²SCAN can choose the wrong magnetic order in a metal."], "caution": "Some of these results are doubtful; see the notes after them.", "values": {"sites": {"Gd": {"isomer_shift_mm_per_s": 0.56, "quadrupole_coupling_mm_per_s": -0.28, "Vzz_1e21_V_per_m2": -0.64, "asymmetry": 0.54, "Vzz_axis": "along c"}}}, "structure": {"cell": {"a": 4.2, "c": 6.785}, "sites": [["Gd", "1a", 0, 0, 0], ["Co", "1b", 0, 0, 0.5], ["Ga", "1c", 0.5, 0.5, 0], ["Ga", "4i", 0, 0.5, 0.3129]], "relaxed_in": "r²SCAN", "starting_structure": "a calculated one from the Open Quantum Materials Database"}, "ground_state": {"method": "r²SCAN", "program": "dft", "energy_above_hull_meV_per_atom": 0, "magnetic_order": "antiferromagnetic"}, "notes_on_the_results": {"notes": ["At Gd, a coarser mesh of k-points changes the quadrupole coupling by 0.02 mm/s.", "No hyperfine field is given, since in our tests at Eu and Gd its contact part was 3 to 8 times the whole measured field."]}, "run_times": {"this_property": ["r²SCAN single point with electric field gradients, 2 runs (14 atoms, spin-polarised): 34 s (360 k-points) and 59 s (770 k-points) on 16 vCPUs (AMD EPYC)."]}}